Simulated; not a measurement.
{"formula": "BaCr2O7", "space_group": "C2/c", "property": "band gap under pressure", "method": {"name": "r²SCAN, from cells of slightly less and more volume with the shape and atoms relaxed, at 0 K", "program": "dft", "known_error": "In our tests of r²SCAN on nine mostly stiff crystals without moments, the gap's dE/d ln V was on average 1.0 eV from the measured one and its dE/dP 7 meV per GPa, though a soft crystal's error per GPa can be many times that."}, "notes": ["The remaining notes are on the crystal's structure and ground state.", "In a chromate or an alkali metal's vanadate, the gap in r²SCAN can be too wide, as four were by 15 to 23% in our tests."], "caution": "Some of these results are doubtful; see the notes after them.", "values": {"gap_slope_with_pressure_meV_per_GPa": 16.9, "gap_slope_with_log_volume_eV": -0.47, "least_direct_gap_slope_with_log_volume_eV": -0.49, "hydrostatic_bulk_modulus_GPa": 27.6}, "structure": {"cell": {"a": 16.26, "b": 16.597, "c": 9.522, "beta": 92.77}, "sites": [["Ba", "4e", 0, 0.0378, 0.25], ["Ba", "4e", 0, 0.4572, 0.25], ["Ba", "8f", 0.2055, 0.2557, 0.2148], ["Cr", "8f", 0.0635, 0.1908, 0.9395], ["Cr", "8f", 0.082, 0.3264, 0.5402], ["Cr", "8f", 0.1712, 0.0796, 0.5009], ["Cr", "8f", 0.1935, 0.4416, 0.9935], ["O", "8f", 0.0257, 0.2465, 0.6073], ["O", "8f", 0.0414, 0.4119, 0.5783], ["O", "8f", 0.0607, 0.1692, 0.1049], ["O", "8f", 0.0653, 0.1107, 0.8476], ["O", "8f", 0.0806, 0.3199, 0.37], ["O", "8f", 0.0961, 0.0227, 0.545], ["O", "8f", 0.1366, 0.1375, 0.3748], ["O", "8f", 0.1372, 0.4021, 0.1121], ["O", "8f", 0.1382, 0.4768, 0.8647], ["O", "8f", 0.1447, 0.245, 0.9197], ["O", "8f", 0.1742, 0.3179, 0.6052], ["O", "8f", 0.2087, 0.1291, 0.633], ["O", "8f", 0.2439, 0.1249, 0.0603], ["O", "8f", 0.2473, 0.0195, 0.4298]], "relaxed_in": "r²SCAN", "starting_structure": "a measured one from the Crystallography Open Database"}, "ground_state": {"method": "r²SCAN", "program": "dft", "energy_above_hull_meV_per_atom": 0, "band_gap_eV": 2.93, "magnetic_order": "none"}, "notes_on_the_results": {"notes": ["With 2% less and more volume (steps of 0.02 in ln V), and the shape and atoms relaxed, the pressure changes by +0.58 and −0.52 GPa, which is a bulk modulus of 27.6 GPa. Each 1% of volume changes a by 0.16%, b by 0.27% and c by 0.55%, and the angles too.", "The r²SCAN gap changes by +8 meV when squeezed and by −10 meV when stretched, so dE/d ln V is −0.47 eV and dE/dP is 16.9 meV per GPa.", "The least direct gap changes by +9 meV when squeezed and by −11 meV when stretched, so its dE/d ln V is −0.49 eV and its dE/dP is 17.6 meV per GPa.", "A slope of under 1 eV in the volume is within the method's error, so even its sign is unsure."]}, "run_times": {"this_property": ["r²SCAN relaxation in a fixed cell, 7 runs (80 atoms, 30 k-points): from 92 s (4 steps) to 2.7 min (6 steps) on 16 vCPUs (Intel Xeon), summing to 15 min.", "r²SCAN single point with band energies, 3 runs (80 atoms, 8 k-points, bands at 13 k-points): 30 to 37 s each on 16 vCPUs (Intel Xeon), summing to 97 s.", "Together these used 4.4 vCPU-hours."]}}